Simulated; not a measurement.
{"formula": "Ti6CrFe5", "space_group": "Immm", "property": "orbital make-up of the electronic states", "method": {"name": "r²SCAN, with Löwdin's projections of the states", "program": "our DFT code", "known_error": "In our tests on 61 crystals, our DFT code and VASP agreed within 0.05 eV on a centre and 1 point on a share nine times in ten, but another choice of orbitals often changes a share by 10 to 60% of itself, and typically moves a centre by 0.1 eV, or by 0.3 for an early metal's d and 0.7 for a metal's p."}, "notes": ["Our DFT code projects the states on free atoms' orbitals, made orthogonal by Löwdin's method, and our own script averages over energy, so counts and shares are approximate.", "A shell's centre is the mean energy of the middle 80% of its filled states, over all its element's atoms, and its marks are the means around their 10% and 90% points. Its count includes its share of the bonds, so a formally empty shell has one too.", "Energies are from the Fermi level, and states are counted down to −12 eV, or −17 for Ti 3d and Cr 3d. A shell may have gaps between its marks, so its centre is a mean and needn't be a level. Weight in a distant band can pull a mark far out, and the centre too.", "Densities of states are of both spins, and are converged to about 5%, except beside narrow peaks and in dips. Those at the Fermi level are averaged over about 0.1 eV, so beside a steep edge they take in its tail.", "The rest of the states lies in shells that aren't named, such as most elements' outer s, or in no orbital, as between the atoms. Most metals' empty p shells aren't projected on, so their neighbours' counts and shares take in part of that weight.", "The remaining notes are on the crystal's structure and ground state.", "r²SCAN puts the magnetic metals Cr, Fe and Co too low in energy beside many of their compounds, so one that has been made can seem unstable, most of all where that element is among its competing phases.", "r²SCAN can give a metal moments that are too large, or that the real one lacks, and can choose the wrong order."], "values": {"filled_shells": {"Ti 3d": {"electrons_per_atom": 2.9, "centre_eV": -1.96, "lower_mark_eV": -3.6, "upper_mark_eV": -0.6}, "Cr 3d": {"electrons_per_atom": 5.1, "centre_eV": -2.05, "lower_mark_eV": -3.4, "upper_mark_eV": -0.9}, "Fe 3d": {"electrons_per_atom": 6.9, "centre_eV": -2.01, "lower_mark_eV": -3.3, "upper_mark_eV": -0.7}}, "states_at_the_fermi_level_per_eV_per_atom": 0.58, "mean_states_per_eV_per_atom_in_ranges_from_the_fermi_level": {"−1.5 to 0 eV": 1.2, "−0.3 to 0 eV": 0.61, "0 to 0.3 eV": 0.68, "0 to 1.5 eV": 0.83}, "shares_at_the_fermi_level_percent": {"Fe 3d": 37, "Ti 3d": 35, "Cr 3d": 9, "the rest": 20}, "states_at_the_fermi_level_per_eV_per_atom_of_its_element": {"Ti 3d": 0.4, "Cr 3d": 0.61, "Fe 3d": 0.52}}, "structure": {"cell": {"a": 4.246, "b": 6.026, "c": 12.749}, "sites": [["Ti", "4g", 0, 0.2584, 0], ["Ti", "8l", 0, 0.2458, 0.3303], ["Cr", "2b", 0, 0.5, 0.5], ["Fe", "2c", 0.5, 0.5, 0], ["Fe", "4i", 0, 0, 0.1614], ["Fe", "4j", 0.5, 0, 0.3314]], "relaxed_in": "r²SCAN", "starting_structure": "a calculated one from the Alexandria database"}, "ground_state": {"method": "r²SCAN", "program": "our DFT code", "energy_above_hull_meV_per_atom": 33, "magnetic_order": "ferrimagnetic"}, "notes_on_the_results": {"notes": ["Within 1.5 eV of the Fermi level the density of states, per eV and atom and averaged over about 0.1 eV, is highest (2.00) at −1.45 eV. Within 1.5 eV of the Fermi level it is lowest (0.58) at −0.05 eV."]}, "run_times": {"this_property": ["Our DFT code, r²SCAN single point with density of states (12 atoms, 9×9×9 k-mesh, 16×16×16 k-mesh for the density of states, spin-polarised): 2.0 min on 16 vCPUs (AMD EPYC)."]}}